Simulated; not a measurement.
{"formula": "CaNiSi2", "space_group": "Cmcm", "property": "surface energy and work function", "of": {"face": "(1 1 0)", "termination": "Ca, with Si at 0.56 Å beneath it as cut"}, "method": {"name": "r²SCAN on a slab", "program": "dft", "known_error": "In our r²SCAN tests, work functions were 0.2 eV too low on average and up to 0.7 (37 faces of 16 crystals), and five elements' mean surface energies within 21% of measurement; compounds' are untested."}, "notes": ["The slab has no spin, so any moment that Ni would take up at the face is left out.", "The surface stress is rough: in our test on one face of a metal, it went from 0.8 to 1.9 N/m with the mesh and the thickness.", "The cut breaks 23.8 Ca–Si (3.04 to 3.22 Å), 11.9 Ca–Ni (3.06 Å) and 5.9 Ni–Si (2.37 Å) bonds per nm², for the two new faces together.", "The slab is bare and stoichiometric. A learned potential (PET-OMat) chose its cut and starting positions, from which r²SCAN relaxed it. A reconstruction may have been missed, and no other thickness was tried."], "values": {"surface_energy_J_per_m2": 1.13, "work_function_eV": 3.03, "tensile_surface_stress_averaged_over_directions_N_per_m": 1.1, "outer_atoms_move_out_from_slab_middle_A": {"Ca": -0.09}}, "structure": {"cell": {"a": 4.083, "b": 16.766, "c": 3.896}, "sites": [["Ca", "4c", 0, 0.1078, 0.25], ["Ni", "4c", 0, 0.3224, 0.25], ["Si", "4c", 0, 0.4591, 0.25], ["Si", "4c", 0, 0.7507, 0.25]], "relaxed_in": "r²SCAN", "starting_structure": "a calculated one from the Materials Cloud three-dimensional crystals database, as copied in the data set Massive Atomic Diversity", "slab": {"atoms": 24, "thickness_A": 11.9, "surface_cell": {"a": 3.9, "b": 8.63, "gamma": 90.0}}}, "ground_state": {"method": "r²SCAN", "program": "dft", "energy_above_hull_meV_per_atom": 0, "magnetic_order": "none"}, "run_times": {"this_property": ["The learned potential PET-OMat, first guess at the structure, which DFT may not use (8 atoms): 15 s on 4 vCPUs (AMD EPYC).", "The learned potential PET-OMat, screening and relaxations of candidate slabs, 3 runs (at most 112 atoms): from 41 s (1 face) to 3.4 min (14 faces) on 16 vCPUs (AMD EPYC), summing to 4.8 min.", "r²SCAN relaxation in a fixed cell, 4 runs (cell with vacuum, 5 steps): from 19 s (16 atoms, 90 k-points) to 50 s (48 atoms, 30 k-points) on 16 vCPUs (AMD EPYC), summing to 2.2 min.", "r²SCAN single point, 8 runs: from 16 s (8 atoms, 1,792 k-points) to 59 s (48 atoms, 56 k-points, cell with vacuum) on 16 vCPUs (AMD EPYC), summing to 4.0 min.", "Together these used 3.0 vCPU-hours.", "These runs were for 4 cuts of its faces together."]}}